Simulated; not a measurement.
{"formula": "Sc4FeRh3", "space_group": "I4/mmm", "property": "magnetic ground state among collinear orders", "method": {"name": "r²SCAN", "program": "dft", "known_error": "On metals of V to Ni other than oxides and halides in our tests, it told rightly whether a magnet has a net moment or is an antiferromagnet in 82 of 96, made strong magnets' net moments 14% too large on average, and gave moments to 13 of 22 that have no magnetic order. Its competing phases and elements may have used any of our builds. Put on one zero, their energies agreed within 0.13 meV per atom in nine of ten, but about one magnetic run in fifty ended in another state."}, "notes": ["The moments are spins alone, and a site's is that within a sphere whose radius is about 0.4 of its atom's shortest bond.", "A label such as Rh2 counts that element's sites, in the structure's order.", "r²SCAN puts the magnetic metals Cr, Fe and Co too low in energy beside many of their compounds, so one that has been made can seem unstable, most of all where that element is among its competing phases.", "Plain r²SCAN's moments in the antiferromagnetic metals that we tested were about right where the measured ones are large, but 1 to 2 μB too high where those are about 2 μB or less. Plain r²SCAN also gives moments, small or large, to many metals that have no magnetic order."], "caution": "Some of these results are doubtful; see the notes after them.", "structure": {"cell": {"a": 4.561, "c": 12.748}, "sites": [["Sc", "8g", 0, 0.5, 0.1243], ["Fe", "2a", 0, 0, 0], ["Rh", "2b", 0, 0, 0.5], ["Rh", "4e", 0, 0, 0.248]], "relaxed_in": "r²SCAN", "starting_structure": "a calculated one from the Alexandria database"}, "values": {"magnetic_order": "antiferromagnetic", "kind_of_order_is_decided_in_this_method": false, "net_moment_μB_per_formula_unit": 0.0, "site_moments_μB": {"Fe": [2.32, -2.32], "Rh2": [0.09, -0.09]}, "list_of_orders_from_another_structure_or_filling": [{"order": "spins opposed in half of the Fe–Fe pairs at 4.51 Å and half at 7.13 Å (1.1 μB on Fe)", "energy_meV_per_magnetic_atom": -26}, {"order": "parallel spins on Fe (1.0 μB on Fe)", "energy_meV_per_magnetic_atom": 0}, {"order": "the ground state's order (spins opposed in all of the Fe–Fe pairs at 4.51 Å and half at 7.13 Å)", "energy_meV_per_magnetic_atom": 7.3}, {"order": "spins opposed in none of the Fe–Fe pairs at 4.51 Å and all at 7.13 Å (0.9 μB on Fe)", "energy_meV_per_magnetic_atom": 11.7}]}, "ground_state": {"method": "r²SCAN", "program": "dft", "energy_above_hull_meV_per_atom": 70}, "notes_on_the_results": {"notes": ["By their coarse meshes of k-points, the list's energies can be several meV off.", "The magnetic order is undecided, since the lowest states are too close to rank with confidence. One of them has a net moment of 1.3 μB per formula unit, and the values are for another. Spins are opposed in all of the Fe–Fe pairs at 4.56 Å and in none at 6.45 Å. The spins form alternating (110) layers, 3.2 Å apart.", "This is the lowest state found from nine collinear starts. The list's distances and energies, per Fe, are from rougher runs with fewer k-points, on the structure to which parallel spins first relaxed. With the two compared states relaxed and with the full k-points, this state lies 3.3 meV per Fe below parallel spins. The order that is lowest in the list ends 52 meV per Fe above this one. It seems to lack the change of structure that this one has. So that difference may be no coupling of the spins, and the pattern of the opposed spins is in doubt. The list leaves out the state without moments, which lies at +29.", "Parallel spins end 73 meV per Fe lower from a later start than from their first one, which may come from another structure, other moments or another filling of the orbitals.", "In its magnetic order, a distortion strains the crystal by up to 1.5%, which is averaged out in the structure that is given.", "The list is from before parallel spins gained 73 meV per Fe, so its differences hold much of that gain, and aren't couplings of the spins."]}}